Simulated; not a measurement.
{"formula": "PbMnO(BO3)", "space_group": "Pnma", "property": "lattice thermal conductivity", "of": {"temperature_K": 300}, "method": {"name": "the phonons' Boltzmann equation with three-phonon, four-phonon and isotope scattering but none by spins, and wave-like tunnelling between branches, on forces from r²SCAN+U", "program": "The DFT code, phono3py 4.13 and FourPhonon 1.3, with our own scripts for the force constants", "known_error": "In our test of r²SCAN near 300 K on 44 crystals that are bonded in three dimensions, it lay typically 13% above single crystals' measured values and 50% above polycrystals', and one in ten was off by a factor of 2. None of those was a metal or a magnet, or held hydrogen."}, "notes": ["The conductivity is a mean over directions, for the perfect lattice as it is at 0 K, whether or not that survives to this temperature.", "The force constants were fitted to the forces in 50 randomly displaced supercells, with Born charges found by perturbation theory with PBEsol+U, on the crystal as relaxed in that, with a U of 3.9 eV on Mn.", "The forces are those of the ferromagnetic state that was calculated, at 0 K. Heat that the spins carry is left out, and so is their scattering of phonons. That scattering would lower the lattice's part, above all where the spins are disordered. In our test at 300 K, MnF₂, MnO and MnTe, and NiO and Fe₂O₃ with a U, came out at 0.7 to 1.4 times their measured conductivities, but Cr₂O₃ at 3.4 times.", "The strongest bonds set the cubic forces' share, which says little of a loosely held atom.", "The carriers' medians are weighted by the heat that each mode carries, and that of the free path needn't be the product of the other two. These medians follow whichever modes still carry the heat, so more scattering can raise them.", "Branches are counted from the lowest at each wavevector.", "The phonons' mesh has 175 wavevectors, and a listed mode's share of the heat is that of all its equivalent wavevectors together. The modes nearest Γ also stand for the longer waves that the mesh misses, so their shares, and those of the lowest frequencies, depend on the mesh.", "Tunnelling between branches is in the conductivity, and is left out of the shares of the heat and of the medians.", "The heat capacity and the diffusivity too are the vibrations' alone.", "Wavevectors q are in the reciprocal axes of the conventional cell.", "The vibrations are calculated without spin–orbit coupling, which can shift them with such heavy atoms.", "The remaining notes are on the crystal's structure and ground state.", "In our tests on oxides, the gap in r²SCAN with a U missed measured ones by 0.5 eV on average, and was about as often too wide as too narrow.", "r²SCAN+U can choose the wrong magnetic order, or give one to a crystal that really has none."], "values": {"conductivity_W_per_m_K": 2.6, "conductivity_by_axis_W_per_m_K": {"a": 1.8, "b": 3.4, "c": 2.7}, "isotopically_pure_conductivity_W_per_m_K": 2.7, "conductivity_in_100_nm_grains_W_per_m_K": 2.0, "conductivity_by_axis_within_one_100_nm_grain_W_per_m_K": {"a": 1.4, "b": 2.6, "c": 2.0}, "frequency_below_which_heat_is_carried_in_100_nm_grains_cm-1": {"50%": 51, "90%": 268}, "percent_of_heat_by_the_lowest_three_branches_in_100_nm_grains": 50, "lattice_thermal_diffusivity_mm2_per_s": 1.1, "isochoric_heat_capacity_MJ_per_m3_K": 2.31, "heat_carriers": {"median_free_path_nm": 20, "median_speed_km_per_s": 1.8, "median_lifetime_ps": 11, "percent_of_heat_capacity_that_carries_half_the_heat": 0.98}, "frequency_below_which_heat_is_carried_cm-1": {"50%": 41, "90%": 231}, "percent_of_heat_by_frequency_cm-1": {"0 to 50": 60, "50 to 100": 18, "100 to 150": 6, "150 to 200": 4, "200 to 250": 3, "250 to 300": 2, "300 to 350": 2, "over 350": 5}, "percent_of_heat_by_branch": {"1": 22, "2": 25, "3": 14, "4": 2, "5": 3, "6": 1, "7 to 84": 32}, "modes_that_carry_the_most_heat": [{"branch": 2, "at": "q = (0, 1/7, 0)", "equivalent_wavevectors": 2, "frequency_cm-1": 27, "speed_km_per_s": 3.2, "lifetime_ps": 40, "percent_of_heat": 4.1}, {"branch": 3, "at": "q = (0, 0, 1/5)", "equivalent_wavevectors": 2, "frequency_cm-1": 35, "speed_km_per_s": 4.1, "lifetime_ps": 25, "percent_of_heat": 4.0}, {"branch": 2, "at": "q = (0, 0, 1/5)", "equivalent_wavevectors": 2, "frequency_cm-1": 24, "speed_km_per_s": 2.8, "lifetime_ps": 44, "percent_of_heat": 3.3}, {"branch": 2, "at": "q = (0, 1/7, 1/5)", "equivalent_wavevectors": 4, "frequency_cm-1": 27, "speed_km_per_s": 2.0, "lifetime_ps": 45, "percent_of_heat": 3.2}, {"branch": 3, "at": "q = (0, 1/7, 0)", "equivalent_wavevectors": 2, "frequency_cm-1": 36, "speed_km_per_s": 3.5, "lifetime_ps": 25, "percent_of_heat": 3.0}, {"branch": 1, "at": "q = (0, 1/7, 0)", "equivalent_wavevectors": 2, "frequency_cm-1": 17, "speed_km_per_s": 2.0, "lifetime_ps": 69, "percent_of_heat": 2.7}, {"branch": 2, "at": "q = (1/5, 0, 1/5)", "equivalent_wavevectors": 4, "frequency_cm-1": 30, "speed_km_per_s": 2.1, "lifetime_ps": 29, "percent_of_heat": 2.6}, {"branch": 1, "at": "q = (1/5, 0, 0)", "equivalent_wavevectors": 2, "frequency_cm-1": 20, "speed_km_per_s": 1.9, "lifetime_ps": 54, "percent_of_heat": 2.5}], "heat_capacity_weighted_anharmonic_linewidth_percent_of_frequency": 2.5, "cubic_forces_at_classical_thermal_displacements_percent_of_harmonic": 14, "four_phonon_percent_of_heat_carrying_phonons_scattering": 8, "tunnelling_percent_of_conductivity": 13}, "structure": {"cell": {"a": 6.81, "b": 5.972, "c": 8.599}, "sites": [["Pb", "4c", 0.0449, 0.25, 0.3523], ["Mn", "4a", 0, 0, 0], ["B", "4c", 0.2937, 0.25, 0.7628], ["O", "4c", 0.2136, 0.25, 0.9072], ["O", "4c", 0.3936, 0.25, 0.3957], ["O", "8d", 0.1631, 0.5484, 0.1889]], "relaxed_in": "r²SCAN+U (U = 1.7 eV on Mn)", "starting_structure": "a measured one from the Crystallography Open Database"}, "ground_state": {"method": "r²SCAN+U", "program": "dft", "energy_above_hull_meV_per_atom": 0, "magnetic_order": "ferromagnetic"}, "notes_on_the_results": {"notes": ["The conductivity would be 8% higher without four-phonon scattering, and 1% lower in the relaxation-time approximation.", "Our own correction for the longest sound waves, which phono3py's mesh samples poorly, gives 14% of the conductivity.", "The grains' walls are taken to scatter every phonon. The conductivity in grains includes 0.33 W/(m K) of tunnelling, which was calculated again with the walls' scattering added to the modes' widths. The values by axis within one grain include tunnelling.", "Tunnelling isn't calculated again for the mean values without four-phonon scattering and with one isotope of each element, but is held at 0.33 W/(m K).", "By the fitted force constants, the lowest optical mode at Γ is 47 cm⁻¹, moving the atoms mostly along b, with 95% of its kinetic energy on Pb; and the lowest mode of the waves that double the cell, at q = (0, 0, 1/2), is 39 cm⁻¹, moving the atoms mostly along a, with 84% of its kinetic energy on Pb. Under 40 cm⁻¹ the fit can be off by tens of cm⁻¹, and can hide a weak instability. A mode can be low because its atoms are heavy, so these shares needn't show which atom is held most loosely.", "A separate calculation of its harmonic spectrum, by frozen waves, found no imaginary mode at its own wavevectors.", "The remaining notes are on the crystal's structure and ground state.", "The gap depends on the magnetic order: on the k-points of the final runs in r²SCAN+U, an order with opposed spins at +3.9 meV per Mn has a gap about 0.4 eV wider than the given order's."]}, "run_times": {"this_property": ["Drawing of randomly displaced supercells: 3 s on 4 vCPUs (AMD EPYC).", "r²SCAN+U single point, 54 runs (spin-polarised): from 35 s (112 atoms, 4 k-points) to 3.1 min (140 atoms, 12 k-points) on 16 vCPUs (AMD EPYC), summing to 65 min.", "PBEsol+U single point, 2 runs (28 atoms, 36 k-points, spin-polarised): 13 to 21 s each on 4 vCPUs (AMD EPYC).", "PBEsol+U single point, 2 runs (28 atoms, spin-polarised): 14 s (120 k-points) and 22 s (192 k-points) on 16 vCPUs (AMD EPYC).", "PBEsol+U search for the lowest filling of the orbitals (28 atoms, 8 k-points, spin-polarised, light settings): 15 s on 4 vCPUs (AMD EPYC).", "PBEsol+U relaxation (28 atoms, 72 k-points, spin-polarised, 8 steps): 24 s on 16 vCPUs (AMD EPYC).", "PBEsol+U single point with band energies, 2 runs (28 atoms, 120 k-points, spin-polarised): 22 s (bands at 21 k-points) and 27 s (bands at 104 k-points) on 16 vCPUs (AMD EPYC).", "PBEsol+U DFPT permittivity and Born charges with their ground state (28 atoms, 72 k-points, further k-points of its own for the field's response, spin-polarised): 88 s on 16 vCPUs (AMD EPYC).", "phono3py and FourPhonon, phonon Boltzmann transport with three-phonon scattering and randomly sampled four-phonon processes, after a fit of force constants to given forces (28 atoms, 175 three-phonon q-points): 4.7 min on 16 vCPUs (AMD EPYC).", "Together these used 20 vCPU-hours."]}}